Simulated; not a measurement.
{"formula": "Pd2InF8", "space_group": "C2/m", "property": "magnetic ground state among collinear orders", "method": {"name": "r²SCAN+rVV10", "program": "dft", "known_error": "On oxides and halides that come out as metals without a U in our tests, it told rightly whether a magnet has a net moment or is an antiferromagnet in 25 of 44, and gave moments to 32 of 38 that have no magnetic order. Its competing phases and elements may have used one too. Put on one zero, their energies agreed within 0.13 meV per atom in nine of ten, but about one magnetic run in fifty ended in another state."}, "notes": ["The moments are spins alone, and a site's is that within a sphere whose radius is about 0.4 of its atom's shortest bond.", "A label such as F2 counts that element's sites, in the structure's order.", "Without a U, r²SCAN+rVV10 can turn an insulating oxide or halide with moments into a metal.", "r²SCAN+rVV10 can give a metal moments that are too large, or that the real one lacks, and can choose the wrong order."], "caution": "Some of these results are doubtful; see the notes after them.", "structure": {"cell": {"a": 8.987, "b": 6.811, "c": 4.84, "beta": 99.92}, "sites": [["Pd", "4i", 0.3722, 0, 0.7388], ["In", "2a", 0, 0, 0], ["F", "4i", 0.1511, 0, 0.726], ["F", "4i", 0.4103, 0, 0.2507], ["F", "8j", 0.129, 0.2101, 0.2479]], "relaxed_in": "r²SCAN+rVV10", "starting_structure": "a calculated one from the Alexandria database"}, "values": {"magnetic_order": "antiferromagnetic", "kind_of_order_is_decided_in_this_method": true, "net_moment_μB_per_formula_unit": 0.0, "site_moments_μB": {"Pd": [0.3, -0.3], "F2": [0.09, -0.09]}, "list_of_orders": [{"order": "the ground state's order (spins opposed in all of the Pd–Pd pairs at 3.14 Å, all at 3.54 Å, none at 4.46 Å and none at 4.84 Å)", "energy_meV_per_magnetic_atom": -11.1}, {"order": "spins opposed in all of the Pd–Pd pairs at 3.14 Å, all at 3.54 Å, all at 4.46 Å and none at 4.84 Å", "energy_meV_per_magnetic_atom": -4.4}, {"order": "spins opposed in all of the Pd–Pd pairs at 3.14 Å, all at 3.54 Å, half at 4.46 Å and none at 4.84 Å", "energy_meV_per_magnetic_atom": -0.9}, {"order": "spins opposed in none of the Pd–Pd pairs at 3.14 Å, none at 3.54 Å, all at 4.46 Å and none at 4.84 Å", "energy_meV_per_magnetic_atom": -0.6}, {"order": "parallel spins", "energy_meV_per_magnetic_atom": 0}, {"order": "spins opposed in all of the Pd–Pd pairs at 3.14 Å, none at 3.54 Å, none at 4.46 Å and all at 4.84 Å (0.2 μB on Pd)", "energy_meV_per_magnetic_atom": 41}]}, "ground_state": {"method": "r²SCAN+rVV10", "program": "dft", "energy_above_hull_meV_per_atom": 85}, "notes_on_the_results": {"notes": ["By their coarse meshes of k-points, the list's energies can be several meV off.", "Spins are opposed in all of the Pd–Pd pairs at 3.11 Å and in all at 3.53 Å. The spins form alternating (011) layers, 2.0 Å apart. The pairs that F bridges at over 140° are Pd–F–Pd at 4.84 Å (164°), all parallel.", "This is the lowest state found from 18 collinear starts. The list's distances and energies, per Pd, are from rougher runs with fewer k-points, on the structure relaxed from parallel spins. With the two compared states relaxed and with the full k-points, this state lies 9.6 meV per Pd below parallel spins. The list leaves out further states, from −0.6 up."]}}